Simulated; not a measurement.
{"material": "amorphous SiO₂/largely crystalline HfO₂ with an oxide layer of 75% Ac and 25% Eu", "family": "dipole layers between amorphous silica and largely crystalline hafnia", "design": {"dopant": "Eu", "codopant": "Ac", "share": 75}, "added_cations_1e14_per_cm2": {"Ac": 5.44, "Eu": 1.81}, "method": "Learned potentials made this structure. NEP89 quenched the two films, and PET-MAD relaxed them, and then, with every mass set to 25 u, melted the middle of the stack at 5000 K, held it at 3200 K for 4.5 ps, cooled it to 1400 K in 9 ps and then to 100 K, and relaxed it. r²SCAN in VASP at 420 eV (PAW, Γ point, dipole correction) then relaxed it for up to 12 steps, towards 0.12 eV/Å. Atoms tagged 0 stayed where the potentials put them, and those tagged 2 moved as one body. A threshold shift is the vacuum step of a blank, which is the same stack with a layer of HfO₂, less this stack's. The learned potential is poor for open 4f shells, so it melted Y in place of Eu, and only the DFT relaxation tells the two apart. There Eu is trivalent, with its 4f electrons held in the core, so their levels are left out of the gap. Our DFT code has no PAW file of Eu, Gd or Yb with 4f in the core, so VASP calculated these cells. The undoped ones are our DFT code's.", "check_against_measurements": "This method missed its check: for six elements, differences between mean shifts were 0.32 V off, where 0.25 was allowed and predicting no change gives 0.44. That supports a large change's direction, and not its size. The other quantities are unchecked. No measured shift was compared for Ac. No measured shift was compared for Eu.", "limits": "There is no silicon channel, gate metal or fixed charge, and the layer was put at the interface by hand. The potentials have no explicit long-range electrostatics. PET-MAD's energies favour large dipoles more than r²SCAN's do, so it probably exaggerates differences between layers. The slab's free faces can set its gap. The melt's height is fixed by an assumed volume for each oxide, which the added thickness mostly repeats.", "note": "This is one small glass. Its step scatters from glass to glass by 0.6 to 1.2 V, depending on the layer, so only the mean of many is a prediction. A state's shares are of its weight inside VASP's PAW spheres, and another division would give other shares.", "zero_of_the_shifts": "The blank only adds HfO₂ to HfO₂, which should shift nothing, yet its vacuum step lies 0.26 ± 0.05 V from that of the stack with no layer, for an unknown cause. So the zero of these shifts is unsure by about that much, and those from the blank were mostly more negative than the measured ones.", "threshold_shift_of_all_cells_V": {"mean": -0.591, "standard_error": 0.068, "cells": 127, "mean_from_the_stack_with_no_layer": -0.326}, "r2SCAN": {"vacuum_step_hafnia_less_silica_eV": -2.393, "slab_gap_eV": 2.805, "highest_filled_state_shares": {"Si": 0.0, "O": 0.93, "Hf": 0.0, "Ac": 0.02, "Eu": 0.05}, "lowest_empty_state_shares": {"Si": 0.0, "O": 0.14, "Hf": 0.86, "Ac": 0.0, "Eu": 0.0}, "threshold_shift_V": 0.85, "largest_force_left_eV_per_angstrom": 0.239, "dopants": {"Ac": {"effective_coordination_number": 5.67, "oxygen_bond_angstrom": 2.546, "share_of_its_oxygens_on_Si": 0.3, "share_of_its_oxygens_on_Hf": 0.77}, "Eu": {"effective_coordination_number": 5.17, "oxygen_bond_angstrom": 2.269, "share_of_its_oxygens_on_Si": 0.27, "share_of_its_oxygens_on_Hf": 0.64}}, "Si_O_Si_bridges": 44, "oxygens_on_one_Si": 8, "O_O_bonds": 0}, "structure_from_the_learned_potentials": {"cell_angstrom": [10.5, 10.5, 30.0], "elements": "Si O Si Si Si O O O O Si O O Si O O O O O Si O O Si O O Si Si O Si O Si O O O O Si O O Si O Si O O O Si Si O Si Si Si O Si O O O Si O O O O O O O O Si O O O O O Si O O Hf O Hf O O O O O O Hf O O O Hf Hf O Hf O O Hf Hf Hf O O Hf O Hf O O Hf Hf Hf O Hf O O O Hf O O Hf Hf Hf O O O O O O Hf O O Hf O O O O O O O O O O Hf O O Hf Hf O O O O O O Ac Eu Eu O O O Ac Ac O O O Ac Ac O Ac O O O", "tags": "00001001110001000001110011011001110110111000011011000011100110111100100022121212221221212222211121112112212222112212212112211122222111111211111111111111111111111111", "positions_angstrom": [[8.664, 9.329, 6.402], [10.185, 8.838, 6.341], [7.684, 6.596, 6.255], [7.259, 2.282, 8.681], [8.795, 8.553, 11.431], [2.057, 10.131, 6.323], [5.978, 1.662, 7.887], [2.692, 5.492, 11.483], [4.593, 7.05, 12.44], [2.805, 2.376, 9.239], [9.453, 3.037, 5.408], [3.985, 9.291, 7.798], [4.941, 5.082, 6.428], [10.203, 0.119, 9.53], [10.035, 4.465, 7.657], [1.264, 8.725, 8.387], [8.048, 9.364, 7.922], [1.68, 3.224, 8.454], [7.469, 8.053, 8.722], [3.596, 0.192, 12.339], [3.657, 7.395, 9.89], [2.22, 0.552, 11.613], [6.226, 5.941, 5.912], [8.746, 0.332, 5.792], [5.272, 4.357, 9.347], [4.021, 6.361, 11.129], [8.416, 2.32, 7.566], [9.134, 0.834, 10.535], [4.141, 3.217, 9.464], [5.539, 1.998, 6.341], [4.389, 0.881, 6.071], [9.786, 7.251, 15.087], [10.251, 8.258, 10.703], [7.791, 1.266, 9.804], [3.386, 0.126, 7.112], [2.287, 1.873, 10.686], [0.538, 4.992, 10.167], [2.026, 5.938, 6.276], [8.821, 10.206, 11.697], [5.098, 10.478, 11.595], [6.766, 3.706, 9.269], [6.88, 1.986, 5.419], [7.811, 8.13, 5.654], [4.512, 8.522, 9.099], [0.859, 4.606, 8.571], [9.722, 2.127, 11.294], [0.127, 2.293, 12.631], [1.22, 8.806, 6.765], [1.153, 5.094, 11.707], [5.18, 5.335, 10.613], [9.922, 4.499, 6.028], [8.8, 5.603, 5.633], [1.813, 5.718, 7.876], [5.887, 7.891, 8.581], [0.448, 6.193, 14.542], [0.972, 3.649, 12.45], [5.903, 9.704, 12.779], [4.932, 5.23, 8.032], [3.539, 5.602, 5.81], [1.85, 9.752, 10.734], [9.71, 2.187, 13.96], [0.9, 5.006, 5.512], [4.901, 9.69, 10.204], [0.639, 9.289, 9.777], [7.744, 8.105, 10.298], [8.36, 8.033, 12.878], [4.967, 3.49, 6.117], [1.839, 7.519, 6.022], [1.063, 0.922, 12.724], [8.409, 1.913, 5.994], [7.998, 6.759, 7.87], [3.024, 1.074, 8.356], [6.308, 5.234, 23.066], [7.42, 3.484, 22.776], [1.982, 10.393, 20.198], [10.141, 10.482, 22.578], [3.472, 4.278, 19.549], [7.751, 1.735, 24.59], [8.506, 4.8, 16.916], [4.942, 1.731, 24.542], [10.14, 3.477, 22.574], [3.644, 10.481, 24.165], [5.683, 1.467, 11.664], [2.172, 10.48, 22.773], [7.422, 10.486, 22.776], [5.437, 10.19, 20.015], [1.056, 1.731, 23.055], [10.01, 6.901, 18.195], [1.058, 8.731, 23.057], [2.5, 8.732, 24.587], [2.499, 1.734, 24.581], [8.896, 3.481, 24.163], [1.058, 5.23, 23.056], [0.463, 1.275, 17.571], [3.86, 0.744, 15.532], [0.302, 3.207, 18.768], [6.309, 8.735, 23.064], [0.072, 0.122, 19.312], [0.154, 7.016, 20.1], [2.48, 0.54, 18.309], [4.892, 10.484, 22.582], [5.846, 7.96, 17.008], [7.479, 6.854, 20.341], [8.895, 10.484, 24.164], [7.753, 5.232, 24.592], [3.66, 1.862, 17.03], [10.194, 1.732, 24.534], [4.942, 5.233, 24.54], [2.17, 6.981, 22.774], [6.306, 1.734, 23.065], [4.774, 1.594, 20.412], [7.089, 3.365, 15.105], [3.645, 6.98, 24.166], [3.642, 3.481, 24.165], [9.062, 10.459, 20.602], [10.139, 6.98, 22.574], [4.942, 8.731, 24.537], [4.341, 6.868, 17.757], [2.499, 5.231, 24.586], [6.203, 8.528, 20.912], [3.847, 3.843, 16.573], [8.898, 6.982, 24.165], [7.752, 8.738, 24.591], [9.066, 1.949, 20.783], [3.525, 2.981, 20.928], [6.147, 5.484, 20.958], [4.891, 6.982, 22.581], [10.194, 5.229, 24.531], [4.891, 3.482, 22.582], [2.171, 3.483, 22.769], [10.194, 8.727, 24.533], [8.963, 5.469, 20.275], [1.042, 8.761, 20.969], [8.958, 8.332, 20.451], [1.843, 1.792, 20.966], [8.671, 6.85, 16.773], [0.947, 5.189, 20.941], [7.42, 6.985, 22.781], [8.982, 3.368, 15.553], [9.936, 3.713, 20.431], [1.672, 2.482, 16.651], [1.869, 7.026, 18.996], [9.109, 1.816, 16.87], [7.391, 0.204, 19.577], [5.411, 9.696, 18.08], [0.553, 10.186, 16.302], [1.783, 4.869, 17.369], [6.04, 7.79, 13.701], [7.231, 0.5, 17.29], [7.016, 6.759, 18.422], [0.055, 4.734, 15.178], [3.621, 9.295, 20.176], [9.361, 9.886, 14.491], [2.599, 8.727, 16.518], [4.759, 8.49, 15.439], [6.727, 6.603, 15.723], [0.545, 6.105, 12.888], [5.682, 1.537, 14.029], [3.886, 6.753, 20.2], [7.879, 8.791, 16.797], [6.036, 4.491, 17.162], [5.664, 2.034, 17.477], [1.775, 6.699, 15.369], [7.377, 0.347, 15.098]]}, "structure_after_r2SCAN": {"cell_angstrom": [10.5, 10.5, 30.0], "elements": "Si O Si Si Si O O O O Si O O Si O O O O O Si O O Si O O Si Si O Si O Si O O O O Si O O Si O Si O O O Si Si O Si Si Si O Si O O O Si O O O O O O O O Si O O O O O Si O O Hf O Hf O O O O O O Hf O O O Hf Hf O Hf O O Hf Hf Hf O O Hf O Hf O O Hf Hf Hf O Hf O O O Hf O O Hf Hf Hf O O O O O O Hf O O Hf O O O O O O O O O O Hf O O Hf Hf O O O O O O Ac Eu Eu O O O Ac Ac O O O Ac Ac O Ac O O O", "tags": "00001001110001000001110011011001110110111000011011000011100110111100100022121212221221212222211121112112212222112212212112211122222111111211111111111111111111111111", "positions_angstrom": [[8.664, 9.329, 6.402], [10.185, 8.838, 6.341], [7.684, 6.596, 6.255], [7.259, 2.282, 8.681], [8.879, 8.574, 11.355], [2.057, 10.131, 6.323], [5.978, 1.662, 7.887], [2.79, 5.443, 11.377], [4.615, 7.111, 12.388], [2.828, 2.386, 9.231], [9.453, 3.037, 5.408], [3.985, 9.291, 7.798], [4.941, 5.082, 6.428], [10.258, 0.157, 9.437], [10.035, 4.465, 7.657], [1.264, 8.725, 8.387], [8.048, 9.364, 7.922], [1.68, 3.224, 8.454], [7.469, 8.053, 8.722], [3.638, 0.067, 12.372], [3.66, 7.376, 9.848], [2.306, 0.539, 11.615], [6.226, 5.941, 5.912], [8.746, 0.332, 5.792], [5.294, 4.368, 9.34], [4.077, 6.379, 11.093], [8.416, 2.32, 7.566], [9.22, 0.872, 10.468], [4.153, 3.243, 9.429], [5.539, 1.998, 6.341], [4.389, 0.881, 6.071], [10.12, 7.439, 14.933], [10.283, 8.248, 10.584], [7.835, 1.31, 9.821], [3.386, 0.126, 7.112], [2.394, 1.863, 10.699], [0.542, 5.025, 10.13], [2.026, 5.938, 6.276], [8.939, 10.224, 11.612], [5.133, 10.496, 11.557], [6.786, 3.718, 9.243], [6.88, 1.986, 5.419], [7.811, 8.13, 5.654], [4.512, 8.522, 9.099], [0.859, 4.606, 8.571], [9.866, 2.147, 11.207], [0.26, 2.354, 12.553], [1.22, 8.806, 6.765], [1.241, 5.133, 11.614], [5.26, 5.354, 10.605], [9.922, 4.499, 6.028], [8.8, 5.603, 5.633], [1.813, 5.718, 7.876], [5.887, 7.891, 8.581], [0.722, 6.366, 14.346], [1.11, 3.697, 12.365], [6.12, 9.801, 12.624], [4.932, 5.23, 8.032], [3.539, 5.602, 5.81], [1.848, 9.763, 10.746], [9.845, 2.34, 13.862], [0.9, 5.006, 5.512], [4.879, 9.686, 10.186], [0.67, 9.325, 9.744], [7.755, 8.116, 10.295], [8.552, 8.03, 12.806], [4.967, 3.49, 6.117], [1.839, 7.519, 6.022], [1.164, 0.963, 12.722], [8.409, 1.913, 5.994], [7.998, 6.759, 7.87], [3.024, 1.074, 8.356], [6.868, 5.286, 22.755], [7.98, 3.536, 22.464], [2.434, 10.467, 19.828], [10.701, 10.533, 22.267], [4.1, 4.266, 19.188], [8.31, 1.786, 24.278], [8.868, 4.989, 16.826], [5.501, 1.783, 24.23], [10.7, 3.528, 22.263], [4.204, 10.533, 23.853], [5.549, 1.544, 11.474], [2.732, 10.532, 22.461], [7.981, 10.538, 22.465], [5.902, 10.264, 19.809], [1.616, 1.783, 22.744], [10.353, 7.185, 18.029], [1.618, 8.783, 22.746], [3.059, 8.784, 24.276], [3.059, 1.786, 24.27], [9.456, 3.533, 23.851], [1.618, 5.282, 22.745], [0.842, 1.47, 17.331], [4.179, 0.905, 15.246], [0.777, 3.318, 18.527], [6.869, 8.787, 22.753], [0.514, 0.214, 19.031], [0.628, 7.085, 19.864], [2.895, 0.68, 17.983], [5.452, 10.536, 22.27], [6.206, 8.095, 16.788], [7.995, 6.969, 20.089], [9.455, 10.535, 23.853], [8.312, 5.284, 24.281], [3.997, 2.068, 16.73], [10.753, 1.784, 24.223], [5.502, 5.284, 24.229], [2.73, 7.033, 22.463], [6.865, 1.786, 22.754], [5.365, 1.675, 20.249], [7.44, 3.587, 14.994], [4.204, 7.032, 23.855], [4.202, 3.533, 23.854], [9.528, 10.55, 20.342], [10.699, 7.032, 22.263], [5.502, 8.783, 24.226], [4.807, 6.832, 17.473], [3.059, 5.283, 24.275], [6.689, 8.596, 20.659], [4.289, 3.944, 16.081], [9.458, 7.033, 23.854], [8.312, 8.789, 24.28], [9.552, 2.042, 20.531], [4.071, 3.04, 20.621], [6.719, 5.537, 20.68], [5.451, 7.033, 22.27], [10.754, 5.281, 24.22], [5.451, 3.533, 22.271], [2.731, 3.535, 22.458], [10.754, 8.778, 24.222], [9.482, 5.59, 20.045], [1.572, 8.808, 20.67], [9.428, 8.457, 20.318], [2.399, 1.829, 20.666], [9.021, 7.021, 16.616], [1.457, 5.202, 20.699], [7.98, 7.037, 22.47], [9.313, 3.579, 15.452], [10.415, 3.814, 20.162], [2.042, 2.665, 16.381], [2.294, 6.895, 18.796], [9.481, 2.018, 16.728], [7.842, 0.285, 19.385], [5.836, 9.794, 17.888], [0.885, 10.47, 15.981], [2.293, 5.12, 16.967], [6.324, 7.791, 13.482], [7.566, 0.711, 17.076], [7.438, 6.993, 18.22], [0.376, 4.916, 15.027], [4.082, 9.403, 19.906], [9.542, 9.977, 14.373], [2.967, 9.203, 15.729], [5.199, 8.667, 15.206], [7.104, 6.733, 15.552], [0.656, 6.217, 12.701], [6.002, 1.879, 13.793], [4.364, 6.852, 19.898], [8.225, 8.954, 16.506], [6.362, 4.667, 17.045], [5.92, 2.174, 17.327], [2.129, 6.874, 15.0], [7.603, 0.604, 14.886]]}, "run_times": ["melt and quench of 2 cells with the learned potential PET-MAD, 64 runs (164 atoms): 3,180 to 7,196 s each on 4 vCPUs (AMD EPYC).", "r²SCAN relaxation in VASP, 128 runs (164 atoms): 1,221 to 12,076 s each on 16 vCPUs (AMD EPYC, Intel Xeon).", "HSE06 single point in VASP, 4 runs (164 atoms): 1,514 to 2,201 s each on 16 vCPUs (AMD EPYC)."]}